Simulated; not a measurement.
{"material": "amorphous B₀.₆Al₀.₄O₁.₅ on monolayer WSe₂", "family": "amorphous insulators on monolayer channels", "design": {"channel": "WSe2", "host": "B", "guest": "Al", "share": 0.4, "nitrogen": 0}, "what": "one periodic stack of amorphous B₀.₆Al₀.₄O₁.₅ and monolayer WSe₂, with two interfaces", "formula": "Al24W12B36H8O94Se24", "method": "A stack is periodic, with one perfect trigonal prismatic sheet of 12 formula units between the two faces of a film of the insulator. The film was melted and quenched alone by the learned potential PET-MAD, with every mass set to 25 u, and four hydrogens on each face, which extra anions balance (two H₂O in an oxide). Restraints kept it within 21 Å, the anions apart, and each hydrogen on an anion near its face. That potential, with D3's dispersion, laid the sheet on the film and set the stack's height. Then r²SCAN+rVV10 relaxed its atoms for up to about eight steps at Γ, and r²SCAN at one other k-point lined up the sheet and the film's middle by the potentials at their atoms. The insulator's edges are medians over 6 cells of the glass alone, which PET-MAD quenched and r²SCAN relaxed. They are from PBE0 with 1/ε∞ of exact exchange, in one snapshot of PET-MAD's zero-point and 300 K vibrations. The sheet is cut from the 2H crystal, as r²SCAN+rVV10 relaxes that. Its edges are the free sheet's in HSE06, each moved as spin–orbit coupling moves r²SCAN's. The code is our DFT code, but for the crystal, the spin–orbit shifts and the glass's ε∞, which are VASP's.", "check_against_measurements": {"summary": "This method failed its check, against 20 barriers for holes by photoemission on MoS₂ and WS₂ of one or more layers. A change of insulator was 1.31 eV off (root mean square), where 0.5 was allowed and predicting no change gives 1.28. The values were 1.0 eV off, and the worst, one each of TiO₂ and ZnO, 2.5 eV. Three changes of channel on silica were 0.95 eV off, against 0.57. Six conduction edges by internal photoemission were from 0.4 eV too low to 1.4 eV too high. These figures are from before hydrogen was tethered to the anions in the melt. The channel's gap, which the barrier for electrons subtracts, is unchecked, as are the density, the permittivity and the bonds.", "properties": {}}, "caveats": ["The barriers rest on the dipoles of the film's faces, which the potential and the assumed amount of hydrogen set, and the standard errors leave that out. The potential feels no long-range field, and nothing keeps a film unpolarised. So a stack's barriers are for the film's middle, between faces whose own can differ by 2 eV. An insulator that is grown on a sheet may meet it quite differently, and its screening of the sheet's gap isn't included.", "A stack has a gap if r²SCAN gives it over 0.3 eV at its one k-point. The others are averaged in, and the mean is unsound if they are the majority.", "By our own rule, a cell is partly crystallised if its cations' strongest Bragg peak is over half a perfect crystal's. Glassy ones have 0.15 to 0.4 of it, and some lie between.", "The hybrid's gaps of these glasses can miss those of real films by about 2 eV either way. Silica's is 9.9 eV against a measured 8.9 (Afanas'ev and Stesmans, 2000).", "The quick quench leaves defects in some films, such as molecules of water, or silicon with under four anions."], "this_stack": {"electron_barrier_ev": 4.073, "hole_barrier_ev": 2.984, "r2scan_gap_at_one_k_point_ev": 1.892}, "mean_of_all_stacks": {"electron_barrier_ev": 2.21, "hole_barrier_ev": 4.847, "percent_with_a_gap": 100.0}, "partly_crystallised": false, "strongest_bragg_peak_of_the_cations": 0.163, "closest_pair_across_without_hydrogen": {"atoms": "Se–O", "angstrom": 3.12}, "hydrogens_on_no_anion": 0, "oxygens_with_two_or_more_hydrogens": 0, "quench_ps": 15.0, "structure_from_learned_potential": {"lattice_angstrom": [[11.424, 0.0, 0.0], [-5.712, 9.894, 0.0], [0.0, 0.0, 28.398]], "sites_fractional": [["W", 0.1798, 0.6616, 0.0616], ["Se", 0.8472, 0.3289, 0.0035], ["Se", 0.8474, 0.3286, 0.1209], ["W", 0.3471, 0.9967, 0.0618], ["Se", 0.0136, 0.6618, 0.0034], ["Se", 0.0144, 0.6626, 0.1208], ["W", 0.1806, 0.1625, 0.062], ["Se", 0.8481, 0.8289, 0.004], ["Se", 0.8485, 0.8299, 0.1209], ["W", 0.3469, 0.4945, 0.0622], ["Se", 0.014, 0.1622, 0.0033], ["Se", 0.0142, 0.1628, 0.1206], ["W", 0.5152, 0.8301, 0.0619], ["Se", 0.1811, 0.4954, 0.0032], ["Se", 0.1805, 0.4956, 0.1203], ["W", 0.5138, 0.3287, 0.0624], ["Se", 0.1806, 0.9957, 0.0032], ["Se", 0.1808, 0.9963, 0.1206], ["W", 0.6826, 0.6621, 0.0627], ["Se", 0.3476, 0.3285, 0.0035], ["Se", 0.347, 0.3289, 0.1208], ["W", 0.8475, 0.9961, 0.0621], ["Se", 0.5165, 0.6623, 0.0048], ["Se", 0.5145, 0.662, 0.1203], ["W", 0.6808, 0.1621, 0.0623], ["Se", 0.3477, 0.8291, 0.0033], ["Se", 0.3466, 0.8301, 0.1192], ["W", 0.8476, 0.4955, 0.0624], ["Se", 0.5146, 0.1622, 0.0038], ["Se", 0.5135, 0.1622, 0.1208], ["W", 0.0147, 0.829, 0.0621], ["Se", 0.6814, 0.4951, 0.0041], ["Se", 0.6806, 0.495, 0.1212], ["W", 0.0138, 0.3288, 0.0619], ["Se", 0.6812, 0.9962, 0.0033], ["Se", 0.6806, 0.9954, 0.1208], ["Al", 0.1065, 0.4497, 0.8278], ["O", 0.6565, 0.7232, 0.5339], ["O", 0.1452, 0.791, 0.6619], ["B", 0.4236, 0.9414, 0.315], ["O", 0.2552, 0.9386, 0.8393], ["O", 0.4844, 0.5, 0.3907], ["B", 0.4285, 0.8007, 0.6626], ["O", 0.5774, 0.7098, 0.3175], ["O", 0.8253, 0.8407, 0.4487], ["O", 0.7284, 0.9432, 0.4011], ["B", 0.0258, 0.0827, 0.4755], ["O", 0.4346, 0.3886, 0.3186], ["O", 0.2804, 0.5952, 0.5516], ["B", 0.8277, 0.7541, 0.4179], ["B", 0.3968, 0.3841, 0.3683], ["O", 0.2998, 0.8345, 0.4266], ["B", 0.5239, 0.1469, 0.6168], ["O", 0.4445, 0.1663, 0.7774], ["Al", 0.8563, 0.3464, 0.7663], ["O", 0.7426, 0.7675, 0.8926], ["O", 0.2002, 0.3534, 0.709], ["B", 0.8503, 0.0787, 0.2947], ["O", 0.5292, 0.4978, 0.9052], ["O", 0.416, 0.0713, 0.5899], ["O", 0.0802, 0.4533, 0.2487], ["Al", 0.5592, 0.6469, 0.8808], ["O", 0.7658, 0.1707, 0.6124], ["O", 0.814, 0.9515, 0.3074], ["O", 0.8476, 0.0602, 0.8625], ["O", 0.3189, 0.6392, 0.2923], ["Al", 0.7006, 0.8413, 0.3526], ["B", 0.1705, 0.1759, 0.4061], ["B", 0.1508, 0.8768, 0.6953], ["O", 0.3668, 0.82, 0.8651], ["O", 0.4742, 0.7463, 0.5069], ["O", 0.6668, 0.543, 0.5688], ["Al", 0.1377, 0.8211, 0.2979], ["O", 0.3045, 0.1658, 0.6905], ["O", 0.0767, 0.0803, 0.377], ["O", 0.6465, 0.8733, 0.7751], ["O", 0.4185, 0.6678, 0.9045], ["O", 0.933, 0.3208, 0.72], ["O", 0.0242, 0.8909, 0.3005], ["Al", 0.0909, 0.8809, 0.8212], ["O", 0.392, 0.3363, 0.8471], ["B", 0.6254, 0.012, 0.2698], ["Al", 0.0308, 0.5593, 0.3687], ["B", 0.8984, 0.1817, 0.8387], ["B", 0.3392, 0.2912, 0.2828], ["O", 0.2945, 0.2762, 0.3882], ["O", 0.5193, 0.5821, 0.2426], ["O", 0.4544, 0.3412, 0.6317], ["O", 0.8055, 0.7679, 0.3699], ["B", 0.3417, 0.8722, 0.739], ["B", 0.3592, 0.7142, 0.5302], ["O", 0.3351, 0.6819, 0.6445], ["O", 0.5428, 0.4464, 0.7827], ["O", 0.0746, 0.4382, 0.6336], ["O", 0.7574, 0.1116, 0.277], ["B", 0.1066, 0.7557, 0.6161], ["O", 0.1378, 0.7317, 0.2486], ["O", 0.9722, 0.8691, 0.8632], ["O", 0.5153, 0.0202, 0.2784], ["Al", 0.0494, 0.3238, 0.6815], ["O", 0.1151, 0.0093, 0.7746], ["O", 0.4696, 0.8806, 0.3448], ["O", 0.765, 0.0475, 0.7009], ["O", 0.8088, 0.4762, 0.7374], ["O", 0.5835, 0.0753, 0.7561], ["O", 0.7882, 0.8034, 0.8103], ["B", 0.9646, 0.6523, 0.4467], ["Al", 0.6965, 0.4557, 0.7845], ["O", 0.2085, 0.4279, 0.7884], ["O", 0.2154, 0.6215, 0.3645], ["Al", 0.0276, 0.8644, 0.5261], ["B", 0.7641, 0.2833, 0.6015], ["O", 0.9865, 0.1735, 0.2969], ["O", 0.3677, 0.3297, 0.2375], ["O", 0.2236, 0.9665, 0.5076], ["B", 0.9472, 0.5921, 0.8106], ["O", 0.0185, 0.008, 0.5123], ["B", 0.842, 0.8169, 0.8532], ["O", 0.3979, 0.8357, 0.7062], ["Al", 0.2265, 0.835, 0.4768], ["B", 0.028, 0.9749, 0.735], ["B", 0.4836, 0.5938, 0.4226], ["B", 0.2521, 0.5581, 0.3312], ["B", 0.736, 0.67, 0.55], ["O", 0.3482, 0.8443, 0.785], ["O", 0.5476, 0.1193, 0.6602], ["O", 0.3646, 0.6993, 0.2135], ["O", 0.2068, 0.5807, 0.866], ["O", 0.977, 0.4832, 0.8047], ["Al", 0.6318, 0.4311, 0.6121], ["Al", 0.2095, 0.6346, 0.2454], ["O", 0.5507, 0.6831, 0.824], ["B", 0.9761, 0.4925, 0.6274], ["B", 0.8193, 0.4963, 0.6889], ["O", 0.1472, 0.1722, 0.4531], ["B", 0.3238, 0.6903, 0.8745], ["O", 0.7486, 0.5983, 0.2965], ["B", 0.898, 0.0711, 0.6953], ["O", 0.5474, 0.8839, 0.6416], ["Al", 0.2924, 0.1208, 0.7517], ["O", 0.0043, 0.5704, 0.428], ["O", 0.8329, 0.1779, 0.7967], ["O", 0.9835, 0.1529, 0.6636], ["O", 0.2588, 0.9331, 0.7272], ["O", 0.9096, 0.0741, 0.455], ["Al", 0.2124, 0.5816, 0.6065], ["O", 0.6319, 0.2736, 0.5959], ["B", 0.5553, 0.6877, 0.5034], ["Al", 0.4812, 0.7018, 0.263], ["O", 0.8665, 0.4115, 0.5966], ["O", 0.4483, 0.6816, 0.4063], ["O", 0.61, 0.8878, 0.2506], ["Al", 0.0443, 0.3507, 0.3059], ["Al", 0.8859, 0.7238, 0.3243], ["B", 0.6577, 0.7856, 0.8018], ["Al", 0.2949, 0.9448, 0.558], ["O", 0.0772, 0.628, 0.6016], ["B", 0.3193, 0.8703, 0.829], ["O", 0.3144, 0.8124, 0.5288], ["B", 0.5658, 0.1731, 0.7744], ["O", 0.0026, 0.2957, 0.8555], ["O", 0.0494, 0.9073, 0.6992], ["O", 0.3002, 0.9276, 0.3162], ["Al", 0.6574, 0.0517, 0.6545], ["O", 0.8197, 0.5572, 0.825], ["Al", 0.3686, 0.7699, 0.3903], ["O", 0.5211, 0.2865, 0.8986], ["O", 0.9404, 0.5269, 0.6701], ["B", 0.2325, 0.362, 0.7544], ["O", 0.9596, 0.41, 0.3375], ["B", 0.4202, 0.3606, 0.8003], ["Al", 0.7113, 0.0374, 0.7615], ["Al", 0.0767, 0.0642, 0.3169], ["O", 0.9338, 0.0121, 0.732], ["O", 0.1274, 0.8531, 0.5838], ["Al", 0.5851, 0.5626, 0.2962], ["O", 0.0436, 0.7463, 0.4808], ["B", 0.4825, 0.3757, 0.8839], ["O", 0.0432, 0.7193, 0.8008], ["O", 0.2345, 0.1734, 0.2951], ["O", 0.8715, 0.7435, 0.5489], ["O", 0.8541, 0.6538, 0.428], ["O", 0.3065, 0.2913, 0.7693], ["B", 0.8179, 0.9565, 0.4349], ["O", 0.5375, 0.6017, 0.466], ["O", 0.0184, 0.6901, 0.3382], ["O", 0.7121, 0.4831, 0.6653], ["B", 0.3792, 0.2575, 0.6621], ["O", 0.6811, 0.2914, 0.7904], ["O", 0.2084, 0.4258, 0.3283], ["H", 0.3885, 0.7596, 0.1868], ["H", 0.6962, 0.891, 0.2575], ["H", 0.4279, 0.4298, 0.2329], ["H", 0.9953, 0.4454, 0.239], ["H", 0.9035, 0.0736, 0.8896], ["H", 0.786, 0.778, 0.9231], ["H", 0.3621, 0.5886, 0.9236], ["H", 0.5882, 0.3247, 0.9231]]}, "structure_after_r2scan": {"lattice_angstrom": [[11.424, 0.0, 0.0], [-5.712, 9.894, 0.0], [0.0, 0.0, 28.398]], "sites_fractional": [["W", 0.2198, 0.6841, 0.0628], ["Se", 0.886, 0.3507, 0.004], ["Se", 0.8875, 0.351, 0.1218], ["W", 0.387, 0.0192, 0.0632], ["Se", 0.0539, 0.6845, 0.0039], ["Se", 0.0542, 0.6843, 0.1221], ["W", 0.2202, 0.184, 0.0633], ["Se", 0.8879, 0.851, 0.0049], ["Se", 0.8881, 0.8514, 0.122], ["W", 0.3876, 0.5173, 0.0631], ["Se", 0.0536, 0.1832, 0.0039], ["Se", 0.0537, 0.1845, 0.1221], ["W", 0.5548, 0.8518, 0.0632], ["Se", 0.2203, 0.5171, 0.0042], ["Se", 0.2183, 0.5152, 0.1209], ["W", 0.554, 0.3513, 0.0633], ["Se", 0.2209, 0.0182, 0.0041], ["Se", 0.2205, 0.0183, 0.1224], ["W", 0.721, 0.6837, 0.0636], ["Se", 0.3866, 0.3501, 0.0044], ["Se", 0.3873, 0.3514, 0.1221], ["W", 0.8871, 0.0182, 0.0632], ["Se", 0.5558, 0.6855, 0.0051], ["Se", 0.5543, 0.6841, 0.1221], ["W", 0.72, 0.1841, 0.0632], ["Se", 0.3875, 0.8525, 0.0045], ["Se", 0.387, 0.8519, 0.1212], ["W", 0.8876, 0.5181, 0.0631], ["Se", 0.5538, 0.1845, 0.0044], ["Se", 0.5539, 0.1851, 0.1222], ["W", 0.0554, 0.8512, 0.0632], ["Se", 0.7209, 0.5177, 0.0044], ["Se", 0.7208, 0.5174, 0.1224], ["W", 0.0526, 0.3493, 0.0625], ["Se", 0.7206, 0.018, 0.0042], ["Se", 0.7207, 0.018, 0.1222], ["Al", 0.1003, 0.4745, 0.8307], ["O", 0.654, 0.7193, 0.5257], ["O", 0.1431, 0.8165, 0.6592], ["B", 0.4108, 0.9052, 0.3116], ["O", 0.2496, 0.9604, 0.8429], ["O", 0.472, 0.4602, 0.3895], ["B", 0.4201, 0.8134, 0.6659], ["O", 0.5673, 0.671, 0.3153], ["O", 0.8359, 0.8158, 0.4457], ["O", 0.7091, 0.8932, 0.4018], ["B", 0.0151, 0.0629, 0.4725], ["O", 0.4222, 0.3531, 0.3155], ["O", 0.2776, 0.5952, 0.5569], ["B", 0.823, 0.7192, 0.4161], ["B", 0.386, 0.3462, 0.3656], ["O", 0.2901, 0.8025, 0.4231], ["B", 0.514, 0.1499, 0.61], ["O", 0.4365, 0.1879, 0.7782], ["Al", 0.8474, 0.3691, 0.7686], ["O", 0.7393, 0.7891, 0.8952], ["O", 0.1833, 0.3687, 0.7126], ["B", 0.8372, 0.0406, 0.295], ["O", 0.5261, 0.5195, 0.9075], ["O", 0.4171, 0.0759, 0.579], ["O", 0.0749, 0.4103, 0.2477], ["Al", 0.554, 0.6705, 0.8856], ["O", 0.7617, 0.1867, 0.618], ["O", 0.8017, 0.9141, 0.3081], ["O", 0.838, 0.0866, 0.8669], ["O", 0.3087, 0.5921, 0.2911], ["Al", 0.6876, 0.7994, 0.3516], ["B", 0.1595, 0.1425, 0.403], ["B", 0.1452, 0.8939, 0.6952], ["O", 0.3644, 0.844, 0.8676], ["O", 0.4549, 0.7179, 0.5017], ["O", 0.655, 0.5465, 0.569], ["Al", 0.1249, 0.7812, 0.2971], ["O", 0.2913, 0.1821, 0.6915], ["O", 0.066, 0.0414, 0.3753], ["O", 0.6343, 0.9044, 0.7829], ["O", 0.4121, 0.69, 0.9086], ["O", 0.9128, 0.3342, 0.7209], ["O", 0.011, 0.8511, 0.2987], ["Al", 0.0871, 0.9035, 0.8232], ["O", 0.3838, 0.3602, 0.8495], ["B", 0.6131, 0.9734, 0.2681], ["Al", 0.018, 0.5215, 0.3682], ["B", 0.8896, 0.2071, 0.8423], ["B", 0.322, 0.2559, 0.2805], ["O", 0.2855, 0.2351, 0.3843], ["O", 0.5107, 0.5468, 0.2394], ["O", 0.4424, 0.3422, 0.6291], ["O", 0.7919, 0.7259, 0.3686], ["B", 0.335, 0.8917, 0.7409], ["B", 0.3518, 0.7032, 0.5296], ["O", 0.3226, 0.6947, 0.6488], ["O", 0.5354, 0.4701, 0.7854], ["O", 0.063, 0.4509, 0.6369], ["O", 0.7435, 0.0726, 0.2774], ["B", 0.1053, 0.7712, 0.6145], ["O", 0.1258, 0.6881, 0.2492], ["O", 0.9665, 0.8913, 0.8643], ["O", 0.5016, 0.9814, 0.2746], ["Al", 0.0324, 0.3354, 0.6843], ["O", 0.1104, 0.0292, 0.7753], ["O", 0.4569, 0.8434, 0.3412], ["O", 0.7533, 0.0577, 0.7034], ["O", 0.803, 0.5031, 0.7389], ["O", 0.5838, 0.1093, 0.7528], ["O", 0.7794, 0.8313, 0.8129], ["B", 0.9587, 0.6208, 0.446], ["Al", 0.6904, 0.482, 0.7861], ["O", 0.2012, 0.4497, 0.7918], ["O", 0.2015, 0.5874, 0.3612], ["Al", 0.0217, 0.8508, 0.5209], ["B", 0.7579, 0.2956, 0.6036], ["O", 0.9734, 0.135, 0.2965], ["O", 0.3414, 0.2973, 0.2353], ["O", 0.2157, 0.9497, 0.4984], ["B", 0.9423, 0.6165, 0.812], ["O", 0.0136, 0.9968, 0.5111], ["B", 0.836, 0.8406, 0.8551], ["O", 0.3934, 0.8541, 0.7091], ["Al", 0.2188, 0.8125, 0.4725], ["B", 0.0205, 0.9888, 0.7361], ["B", 0.4702, 0.5583, 0.4189], ["B", 0.2411, 0.5182, 0.3313], ["B", 0.7302, 0.6661, 0.546], ["O", 0.3467, 0.8722, 0.7875], ["O", 0.5239, 0.1187, 0.6547], ["O", 0.3557, 0.6692, 0.2137], ["O", 0.2018, 0.6055, 0.8687], ["O", 0.9705, 0.5063, 0.8064], ["Al", 0.6214, 0.4335, 0.6116], ["Al", 0.1989, 0.5927, 0.2454], ["O", 0.5432, 0.7083, 0.8291], ["B", 0.9677, 0.5079, 0.6293], ["B", 0.8093, 0.5106, 0.6898], ["O", 0.1348, 0.1528, 0.4491], ["B", 0.3197, 0.7142, 0.8776], ["O", 0.7373, 0.5589, 0.2941], ["B", 0.8863, 0.0819, 0.6979], ["O", 0.5404, 0.8924, 0.6449], ["Al", 0.285, 0.1452, 0.753], ["O", 0.9993, 0.5387, 0.4279], ["O", 0.825, 0.2029, 0.8], ["O", 0.9726, 0.1662, 0.6668], ["O", 0.2511, 0.9488, 0.7277], ["O", 0.8952, 0.0439, 0.4513], ["Al", 0.2047, 0.5908, 0.6102], ["O", 0.6254, 0.2804, 0.5934], ["B", 0.5447, 0.6701, 0.4979], ["Al", 0.4708, 0.6642, 0.2614], ["O", 0.8579, 0.4254, 0.5987], ["O", 0.428, 0.6381, 0.4002], ["O", 0.5993, 0.8508, 0.2484], ["Al", 0.0322, 0.3122, 0.306], ["Al", 0.8732, 0.6842, 0.3225], ["B", 0.6482, 0.814, 0.8071], ["Al", 0.2926, 0.9439, 0.5501], ["O", 0.0726, 0.6402, 0.6027], ["B", 0.3161, 0.8948, 0.8318], ["O", 0.3128, 0.8052, 0.5254], ["B", 0.5601, 0.2001, 0.7743], ["O", 0.995, 0.3211, 0.8588], ["O", 0.0403, 0.9193, 0.7007], ["O", 0.2879, 0.8929, 0.3135], ["Al", 0.6447, 0.0627, 0.6568], ["O", 0.815, 0.583, 0.8262], ["Al", 0.3551, 0.7345, 0.3869], ["O", 0.5255, 0.3128, 0.8954], ["O", 0.9326, 0.5492, 0.6709], ["B", 0.2217, 0.3823, 0.7573], ["O", 0.9475, 0.373, 0.3368], ["B", 0.4123, 0.384, 0.8027], ["Al", 0.705, 0.0642, 0.7635], ["Al", 0.0647, 0.0246, 0.3153], ["O", 0.9234, 0.022, 0.7338], ["O", 0.1282, 0.8602, 0.5785], ["Al", 0.5745, 0.5247, 0.293], ["O", 0.0367, 0.7204, 0.4786], ["B", 0.4802, 0.3997, 0.8846], ["O", 0.0397, 0.743, 0.8021], ["O", 0.2212, 0.1355, 0.2929], ["O", 0.8659, 0.7315, 0.5444], ["O", 0.8449, 0.6165, 0.427], ["O", 0.2992, 0.3139, 0.7713], ["B", 0.8104, 0.9213, 0.4328], ["O", 0.5286, 0.579, 0.4622], ["O", 0.0055, 0.653, 0.338], ["O", 0.6955, 0.4787, 0.6662], ["B", 0.3678, 0.2652, 0.661], ["O", 0.6731, 0.3171, 0.7921], ["O", 0.1935, 0.3849, 0.3309], ["H", 0.3798, 0.7412, 0.1913], ["H", 0.6853, 0.8533, 0.2539], ["H", 0.4075, 0.396, 0.2307], ["H", 0.9924, 0.3916, 0.2318], ["H", 0.8941, 0.1018, 0.8941], ["H", 0.7858, 0.7933, 0.9244], ["H", 0.3538, 0.6128, 0.9283], ["H", 0.5981, 0.3517, 0.9179]]}, "definitions": "The barrier for holes is the channel's valence edge less the insulator's, and that for electrons is the insulator's conduction edge less the channel's. By our own rule, the glass's valence edge passes over one filled level for every 20 anions, which in oxides usually puts it 0.2 to 0.7 eV under the highest, and with nitrogen can put it further. Its conduction edge passes over up to as many empty levels that are spread over fewer than ten atoms.", "run_times": ["r²SCAN and HSE06 on the channel in our DFT code, 2 runs (3 to 12 atoms): 24 to 45 s each on 16 vCPUs (AMD EPYC, Intel Xeon).", "melt, quench and vibrations of the glass with PET-MAD, 6 runs (125 atoms): 2,730 to 4,845 s each on 4 vCPUs (AMD EPYC).", "r²SCAN relaxation of the glass in our DFT code, 6 runs (125 atoms): 120 to 436 s each on 16 vCPUs (AMD EPYC, Intel Xeon).", "levels of the glass in our DFT code, once with HSE06 and twice with dielectric-dependent PBE0, 6 runs (125 atoms): 251 to 324 s each on 16 vCPUs (AMD EPYC, Intel Xeon).", "melt and quench of the film with PET-MAD, 16 runs (162 atoms): 988 to 3,281 s each on 4 vCPUs (AMD EPYC, Intel Xeon).", "relaxation of the sheet on the film with PET-MAD and D3, 16 runs (198 atoms): 589 to 755 s each on 4 vCPUs (AMD EPYC).", "r²SCAN+rVV10 relaxation of the stack in our DFT code, 16 runs (198 atoms): 75 to 157 s each on 16 vCPUs (AMD EPYC, Intel Xeon)."]}